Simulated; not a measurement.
{"material": "amorphous Hf₀.₈Nb₀.₂O₂.₁ on 4H-SiC", "family": "amorphous insulators on GaN and silicon carbide", "design": {"channel": "4H-SiC", "host": "Hf", "guest": "Nb", "share": 0.2, "nitrogen": 0}, "what": "one cell of amorphous Hf₀.₈Nb₀.₂O₂.₁", "formula": "Hf24Nb6O63", "method": "Quenched from the melt with the learned potential PET-MAD, which also gave the vibrations, and relaxed with its cell in r²SCAN (our DFT code). The gap with vibrations is from one snapshot, so its difference from the gap at rest is noisy. A gap is at Γ. It passes over one filled level for every 20 anions, and up to as many empty ones that are spread over fewer than ten atoms. The optical permittivity is from r²SCAN in VASP.", "check_against_measurements": {"summary": "Barriers for holes were compared with 18 photoemission values from three groups, mostly of simple oxides on GaN. A change of insulator within one group's values was 0.63 eV off, against 1.03 eV for predicting no change, but among the metal oxides alone it was hardly better than predicting no change. Barriers for electrons failed the same check (1.6 eV off, no better than no change), and oxynitrides, the interface's own dipole and the other properties are unchecked.", "properties": {"barrier for holes": {"bar": "missed, with an error in a change of 0.63 eV, where 0.5 was allowed and predicting no change gives 1.03", "least_change_taken_as_resolved": "0.65 eV"}}, "failed": {"barrier for electrons": "an error in a change of 1.63 eV, against a bar of 0.50 and 1.60 for predicting no change"}}, "known_limit": "Against 12 measured cases on GaN and SiC, ten of this method's conduction edges were within about 0.8 eV, as often high as low. MgO's was about 3 eV too low, and that of an oxide of Al and Ti 1.5 eV too high. So a change in the barrier for electrons between insulators was no better than predicting none.", "caveats": ["By our own rule, a cell is partly crystallised if its cations' strongest Bragg peak is over half a perfect crystal's. Glassy ones have 0.15 to 0.4 of it, and some lie between.", "The hybrid's gaps of these glasses can miss those of real films by about 2 eV either way. Silica's is 9.9 eV against a measured 8.9 (Afanas'ev and Stesmans, 2000), and MgO's barriers on GaN are 2.3 eV for holes and 0.1 for electrons, against a measured 1.2 and 2.8 (Supardan and colleagues, 2019)."], "quench_ps": 13.8, "partly_crystallised": false, "density_g_cm3": 7.785, "optical_permittivity_zz": 4.16, "gap_ev": {"r2scan": 3.951, "hse06": 5.063, "dielectric_dependent_pbe0": 5.746, "dielectric_dependent_pbe0_with_vibrations": 5.366}, "cations": {"Hf": {"anions_around": 6.542, "median_bond_angstrom": 2.114}, "Nb": {"anions_around": 5.667, "median_bond_angstrom": 1.999}}, "largest_force_left_ev_angstrom": 0.047, "structure_from_learned_potential": {"lattice_angstrom": [[10.778, 0.0, 0.0], [0.0, 10.778, 0.0], [0.0, 0.0, 10.778]], "sites_fractional": [["O", 0.1192, 0.7968, 0.3132], ["Hf", 0.5955, 0.5384, 0.0863], ["O", 0.0857, 0.3336, 0.6977], ["Hf", 0.4872, 0.3103, 0.5146], ["O", 0.8721, 0.0865, 0.6581], ["O", 0.0687, 0.6607, 0.963], ["O", 0.0083, 0.1086, 0.8768], ["Hf", 0.7771, 0.311, 0.3001], ["Hf", 0.5557, 0.8544, 0.156], ["Hf", 0.7878, 0.2177, 0.5778], ["O", 0.6119, 0.8756, 0.7945], ["O", 0.7718, 0.147, 0.4003], ["O", 0.9865, 0.5862, 0.177], ["Hf", 0.989, 0.285, 0.8473], ["O", 0.5947, 0.4258, 0.9235], ["O", 0.9791, 0.8829, 0.084], ["O", 0.2763, 0.2724, 0.1208], ["Nb", 0.525, 0.7386, 0.677], ["O", 0.3971, 0.8572, 0.6937], ["Hf", 0.5701, 0.0433, 0.8647], ["O", 0.8084, 0.5285, 0.3295], ["O", 0.0842, 0.3904, 0.9806], ["O", 0.4147, 0.611, 0.6912], ["O", 0.8493, 0.338, 0.709], ["O", 0.2481, 0.6086, 0.1442], ["Nb", 0.6866, 0.5589, 0.4417], ["O", 0.5784, 0.6017, 0.2775], ["O", 0.5762, 0.393, 0.6781], ["Nb", 0.1164, 0.994, 0.9988], ["O", 0.6456, 0.2136, 0.8211], ["Hf", 0.3482, 0.0115, 0.6085], ["Hf", 0.6935, 0.256, 0.0104], ["Hf", 0.0978, 0.7365, 0.1279], ["O", 0.9019, 0.3564, 0.4734], ["O", 0.5943, 0.7059, 0.5204], ["O", 0.4138, 0.4658, 0.4373], ["O", 0.6485, 0.645, 0.7762], ["Hf", 0.8292, 0.0023, 0.1244], ["O", 0.1654, 0.4132, 0.2463], ["Hf", 0.285, 0.527, 0.5831], ["O", 0.4979, 0.9733, 0.4903], ["O", 0.8655, 0.844, 0.8276], ["Hf", 0.1161, 0.223, 0.2302], ["O", 0.7677, 0.5922, 0.9839], ["O", 0.0116, 0.1084, 0.1213], ["Nb", 0.182, 0.2416, 0.5581], ["O", 0.1741, 0.0957, 0.6529], ["O", 0.336, 0.4128, 0.9137], ["O", 0.7602, 0.1745, 0.1682], ["Hf", 0.9769, 0.9563, 0.7396], ["O", 0.0074, 0.8643, 0.5892], ["O", 0.8395, 0.3547, 0.9432], ["O", 0.738, 0.0638, 0.9716], ["O", 0.4313, 0.122, 0.7595], ["Hf", 0.3835, 0.5914, 0.2914], ["O", 0.7333, 0.845, 0.0765], ["Hf", 0.0115, 0.4777, 0.333], ["O", 0.2749, 0.6506, 0.4409], ["O", 0.9478, 0.3267, 0.2349], ["O", 0.1406, 0.423, 0.4957], ["O", 0.9888, 0.6132, 0.4631], ["Hf", 0.9504, 0.5329, 0.9925], ["O", 0.3413, 0.3509, 0.6506], ["O", 0.0997, 0.1942, 0.4159], ["O", 0.5031, 0.2103, 0.0008], ["O", 0.9205, 0.5322, 0.797], ["Hf", 0.3845, 0.1137, 0.1112], ["O", 0.4588, 0.9999, 0.2494], ["O", 0.4929, 0.9687, 0.0205], ["Hf", 0.7264, 0.7665, 0.9073], ["O", 0.2416, 0.0814, 0.2477], ["Hf", 0.113, 0.7509, 0.5014], ["Hf", 0.7298, 0.4716, 0.7861], ["O", 0.3419, 0.1791, 0.4996], ["O", 0.6078, 0.1669, 0.5583], ["Hf", 0.2781, 0.9069, 0.302], ["O", 0.6897, 0.9554, 0.2672], ["O", 0.6873, 0.3898, 0.1531], ["O", 0.6517, 0.3879, 0.4402], ["O", 0.2467, 0.9079, 0.4857], ["O", 0.2222, 0.8824, 0.1085], ["Nb", 0.2587, 0.4391, 0.065], ["O", 0.4269, 0.4702, 0.1413], ["O", 0.7804, 0.5442, 0.5919], ["O", 0.261, 0.0855, 0.9787], ["Hf", 0.9773, 0.4869, 0.6167], ["Nb", 0.5959, 0.0677, 0.3839], ["Hf", 0.4678, 0.3118, 0.8135], ["O", 0.527, 0.2164, 0.3337], ["O", 0.1202, 0.9044, 0.8562], ["O", 0.4109, 0.7751, 0.261], ["O", 0.1336, 0.615, 0.6462], ["O", 0.5501, 0.7099, 0.0314]]}, "structure_after_r2scan": {"lattice_angstrom": [[10.709, -0.043, -0.067], [-0.043, 11.005, 0.057], [-0.067, 0.057, 10.588]], "sites_fractional": [["O", 0.1174, 0.7918, 0.313], ["Hf", 0.5995, 0.5384, 0.0833], ["O", 0.0871, 0.3303, 0.7021], ["Hf", 0.4821, 0.3093, 0.5049], ["O", 0.8661, 0.0891, 0.6582], ["O", 0.053, 0.6686, 0.9584], ["O", 0.011, 0.1102, 0.8765], ["Hf", 0.7807, 0.3103, 0.3017], ["Hf", 0.5562, 0.8546, 0.1554], ["Hf", 0.7773, 0.2215, 0.5879], ["O", 0.6128, 0.8752, 0.7988], ["O", 0.7662, 0.1519, 0.4065], ["O", 0.9907, 0.5852, 0.1782], ["Hf", 0.9887, 0.2832, 0.8522], ["O", 0.5943, 0.4251, 0.9196], ["O", 0.9818, 0.8893, 0.0886], ["O", 0.2823, 0.2732, 0.1254], ["Nb", 0.5246, 0.739, 0.6763], ["O", 0.3972, 0.8563, 0.6951], ["Hf", 0.5727, 0.0422, 0.8645], ["O", 0.8084, 0.5275, 0.3282], ["O", 0.0863, 0.3927, 0.9826], ["O", 0.4161, 0.6112, 0.6945], ["O", 0.8511, 0.3394, 0.7138], ["O", 0.2467, 0.6082, 0.1358], ["Nb", 0.6826, 0.5546, 0.4357], ["O", 0.5782, 0.6007, 0.2758], ["O", 0.5768, 0.3891, 0.672], ["Nb", 0.1182, 0.9967, 0.0014], ["O", 0.6481, 0.2125, 0.815], ["Hf", 0.3461, 0.0086, 0.6103], ["Hf", 0.6949, 0.2573, 0.0097], ["Hf", 0.0964, 0.7372, 0.1241], ["O", 0.9001, 0.3562, 0.4759], ["O", 0.5925, 0.7006, 0.5192], ["O", 0.415, 0.4687, 0.435], ["O", 0.6524, 0.6489, 0.7755], ["Hf", 0.8299, 0.0068, 0.1265], ["O", 0.1733, 0.4148, 0.247], ["Hf", 0.2869, 0.5258, 0.5837], ["O", 0.5016, 0.9729, 0.4975], ["O", 0.8671, 0.8538, 0.8256], ["Hf", 0.1192, 0.2244, 0.2279], ["O", 0.7687, 0.5928, 0.9867], ["O", 0.0102, 0.1128, 0.1207], ["Nb", 0.1812, 0.2406, 0.5624], ["O", 0.168, 0.0928, 0.6522], ["O", 0.3357, 0.4046, 0.9109], ["O", 0.7618, 0.1759, 0.1706], ["Hf", 0.9801, 0.9622, 0.7337], ["O", 0.0077, 0.8624, 0.5876], ["O", 0.8418, 0.3565, 0.9477], ["O", 0.7403, 0.0691, 0.9709], ["O", 0.4297, 0.1183, 0.7606], ["Hf", 0.3806, 0.5945, 0.2879], ["O", 0.7347, 0.851, 0.0757], ["Hf", 0.0173, 0.4757, 0.3339], ["O", 0.2736, 0.6479, 0.4403], ["O", 0.9524, 0.3297, 0.2336], ["O", 0.141, 0.4219, 0.4976], ["O", 0.9891, 0.6091, 0.4638], ["Hf", 0.9499, 0.5309, 0.9941], ["O", 0.3406, 0.3469, 0.6469], ["O", 0.0983, 0.1994, 0.4147], ["O", 0.5058, 0.2095, 0.9981], ["O", 0.9182, 0.5338, 0.7959], ["Hf", 0.3918, 0.1192, 0.1214], ["O", 0.4564, 0.9933, 0.2549], ["O", 0.4947, 0.9736, 0.0243], ["Hf", 0.7329, 0.7685, 0.9074], ["O", 0.238, 0.0776, 0.2471], ["Hf", 0.1121, 0.747, 0.5039], ["Hf", 0.7278, 0.4762, 0.781], ["O", 0.3387, 0.1759, 0.4996], ["O", 0.5972, 0.1696, 0.5555], ["Hf", 0.276, 0.9042, 0.2994], ["O", 0.6897, 0.9592, 0.2698], ["O", 0.6862, 0.3886, 0.1535], ["O", 0.6485, 0.3843, 0.4324], ["O", 0.2471, 0.9031, 0.4865], ["O", 0.2246, 0.8768, 0.1061], ["Nb", 0.2622, 0.4375, 0.0646], ["O", 0.4285, 0.4734, 0.1385], ["O", 0.7766, 0.5388, 0.5914], ["O", 0.2643, 0.0874, 0.9879], ["Hf", 0.9763, 0.4837, 0.6178], ["Nb", 0.5927, 0.0679, 0.3848], ["Hf", 0.4682, 0.3072, 0.8109], ["O", 0.5147, 0.2085, 0.3214], ["O", 0.1233, 0.9115, 0.8555], ["O", 0.4105, 0.7736, 0.2612], ["O", 0.1374, 0.611, 0.6492], ["O", 0.5538, 0.71, 0.0335]]}, "run_times": ["r²SCAN and HSE06 on the channel's crystal in our DFT code (8 atoms): 8 s on 16 vCPUs (Intel Xeon).", "melt, quench and vibrations of the glass with PET-MAD, 6 runs (93 atoms): 2,270 to 2,633 s each on 4 vCPUs (AMD EPYC).", "r²SCAN relaxation of the glass in our DFT code, 6 runs (93 atoms): 191 to 855 s each on 16 vCPUs (AMD EPYC, Intel Xeon).", "levels of the glass in our DFT code, once with HSE06 and twice with dielectric-dependent PBE0, 6 runs (93 atoms): 351 to 581 s each on 16 vCPUs (AMD EPYC).", "melt and quench of the insulator on the channel with PET-MAD, 10 runs (273 atoms): 1,448 to 2,198 s each on 16 vCPUs (AMD EPYC).", "r²SCAN relaxation of the stack in our DFT code, 10 runs (369 atoms): 221 to 509 s each on 16 vCPUs (AMD EPYC, Intel Xeon)."]}